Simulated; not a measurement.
{"formula": "Ca2PdO3", "space_group": "Immm", "property": "elastic stiffness", "method": {"name": "r²SCAN, from the stresses under strains of about 1% with the atoms relaxed, at 0 K", "program": "dft", "known_error": "In our tests of r²SCAN on semiconductors and insulators without moments, the bulk modulus was typically 6% from the measured one (167 crystals), and the shear modulus 4%, mostly too high (57)."}, "notes": ["The constants are the independent ones, in Voigt's notation, with x along a and y in the plane of a and b.", "The first three moduli are a polycrystal's, as Hill's means of Reuss's and Voigt's bounds, and they give the sound speeds and the Debye temperature. The hydrostatic bulk modulus is a single crystal's, in the limit of zero pressure. The minimum conductivity is Cahill's estimate of what vibrations alone would carry in the same solid fully disordered, at high temperature, and isn't the crystal's.", "An elastically stable crystal can still have unstable vibrations."], "caution": "Some of these results are doubtful; see the notes after them.", "values": {"bulk_modulus_GPa": 125, "shear_modulus_GPa": 66.3, "young_modulus_GPa": 169, "poisson_ratio": 0.27, "elastically_stable": true, "elastic_constants_GPa": {"C11": 170, "C12": 30.0, "C13": 53.3, "C22": 372, "C23": 81.3, "C33": 331, "C44": 93.8, "C55": 40.3, "C66": 25.6}, "density_g_per_cm3": 4.95, "hydrostatic_bulk_modulus_GPa": 116, "bulk_modulus_bounds_GPa": [116, 134], "shear_modulus_bounds_GPa": [53.5, 79.2], "universal_anisotropy_index": 2.6, "bulk_over_shear_modulus": 1.88, "young_moduli_along_x_y_z_GPa": [160, 351, 300], "linear_compressibilities_along_x_y_z_per_TPa": [5.0, 1.9, 1.75], "longitudinal_sound_speed_km_per_s": 6.56, "transverse_sound_speed_km_per_s": 3.66, "mean_sound_speed_km_per_s": 4.08, "debye_temperature_K": 515, "minimum_lattice_thermal_conductivity_W_per_m_K": 1.4}, "structure": {"cell": {"a": 3.282, "b": 3.92, "c": 12.24}, "sites": [["Ca", "4i", 0, 0, 0.3507], ["Pd", "2a", 0, 0, 0], ["O", "2d", 0.5, 0, 0.5], ["O", "4i", 0, 0, 0.1656]], "relaxed_in": "r²SCAN", "starting_structure": "a calculated one from the Alexandria database"}, "ground_state": {"method": "r²SCAN", "program": "dft", "energy_above_hull_meV_per_atom": 59, "magnetic_order": "none"}, "notes_on_the_results": {"notes": ["The crystal is so anisotropic that its polycrystal's shear modulus, and what follows from that, is only a rough guide.", "The remaining notes are on the crystal's structure and ground state.", "In our tests on compounds of Rh, Ir, Pd, Pt or Au with oxygen or a halogen, so narrow a gap in r²SCAN was typically 45 to 65% narrower than HSE06's, which may itself be too wide."]}, "run_times": {"this_property": ["r²SCAN relaxation in a fixed cell for the elastic constants, 6 runs (6 atoms, 720 k-points, 4 steps): 11 to 15 s each on 16 vCPUs (AMD EPYC), summing to 75 s."]}}